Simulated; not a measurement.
{"series": "Ions by the loss of OH from M(NEtMe)(OH), in the gas", "what_changes": "the central atom, M", "about": "These values are gathered from the members' own records, and the series may have further members that aren't given here. A pair of members is compared in the methods that have both. The methods disagree on it if two put it in opposite orders, each by more than any stated margin, and it's otherwise too close to tell if one is within that margin. Signs are counted likewise. A percentage is null where the mean size is within the margin. Agreement between methods doesn't show that they're right.", "quantities": [{"quantity": "the threshold at 0 K of dissociative attachment, with the electron on what is lost, in eV", "methods_and_checks": ["A threshold is the least energy that an electron has to bring for the parts at rest, with no barrier or resonance calculated, and a negative one means that the step gives out energy. Single points in PySCF, in a triple-zeta basis with diffuse functions (quadruple zeta for CCSD(T)), on ωB97X-D3(BJ) structures, with a shared spin–orbit shift and, unless the value is vertical, zero-point energy. A member may never have been made. Each ion has the lowest form that any start reached. Other isomers weren't searched for, and may lie lower. Thresholds of attachment aren't checked against measurements."], "members": [{"member": "e⁻ + Mg(NEtMe)(OH) → Mg(NEtMe) + OH⁻", "ωB97M-V": 3.05, "PBE0-D3(BJ)": 2.87, "r²SCAN-D4": 2.89, "B2GP-PLYP-D3(BJ)": 2.93, "CCSD(T)": 3.01}, {"member": "e⁻ + Se(NEtMe)(OH) → Se(NEtMe) + OH⁻", "ωB97M-V": 0.87, "PBE0-D3(BJ)": 0.91, "r²SCAN-D4": 0.84, "B2GP-PLYP-D3(BJ)": 0.77, "CCSD(T)": 0.86}], "agreement": {"margin": 0.05, "all methods": {"on_each_member's_sign": {"agree": 2, "disagree": 0}, "on_each_pair's_order": {"agree": 1, "disagree": 0}}, "PBE0-D3(BJ) against ωB97M-V": {"on_each_member's_sign": {"agree": 2, "disagree": 0}, "on_each_pair's_order": {"agree": 1, "disagree": 0}, "mean_difference": -0.07, "mean_absolute_difference_as_percent_of_the_mean_size": 5.6, "mean_absolute_difference_in_changes_between_members_as_percent_of_their_mean_size": 10.1}, "r²SCAN-D4 against ωB97M-V": {"on_each_member's_sign": {"agree": 2, "disagree": 0}, "on_each_pair's_order": {"agree": 1, "disagree": 0}, "mean_difference": -0.095, "mean_absolute_difference_as_percent_of_the_mean_size": 4.8, "mean_absolute_difference_in_changes_between_members_as_percent_of_their_mean_size": 6.0}, "B2GP-PLYP-D3(BJ) against ωB97M-V": {"on_each_member's_sign": {"agree": 2, "disagree": 0}, "on_each_pair's_order": {"agree": 1, "disagree": 0}, "mean_difference": -0.11, "mean_absolute_difference_as_percent_of_the_mean_size": 5.6, "mean_absolute_difference_in_changes_between_members_as_percent_of_their_mean_size": 0.9}, "CCSD(T) against ωB97M-V": {"on_each_member's_sign": {"agree": 2, "disagree": 0}, "on_each_pair's_order": {"agree": 1, "disagree": 0}, "mean_difference": -0.025, "mean_absolute_difference_as_percent_of_the_mean_size": 1.3, "mean_absolute_difference_in_changes_between_members_as_percent_of_their_mean_size": 1.4}}}, {"quantity": "the threshold at 0 K of dissociative ionisation, in eV", "methods_and_checks": ["A threshold is the least energy that an electron has to bring for the parts at rest, with no barrier or resonance calculated, and a negative one means that the step gives out energy. Single points in PySCF, in a triple-zeta basis with diffuse functions (quadruple zeta for CCSD(T)), on ωB97X-D3(BJ) structures, with a shared spin–orbit shift and, unless the value is vertical, zero-point energy. A member may never have been made. Each ion has the lowest form that any start reached. Other isomers weren't searched for, and may lie lower. The check that follows covers only the members that are marked as within it. On 16 measured thresholds of dissociative ionisation (of halomethanes, three hydrides and three carbonyls), ωB97M-V is off by a mean of 0.25 eV (2.1%), which passes the limit of 3% that was set beforehand, as do its trends."], "members": [{"member": "e⁻ + Mg(NEtMe)(OH) → Mg(NEtMe)⁺ (rearranged) + OH + 2 e⁻", "note": "Mg(NEtMe)⁺ has 1 new Mg–C contact at a bonding distance (2.33 Å). So this value isn't comparable with an intact ion's.", "ωB97M-V": 11.28, "PBE0-D3(BJ)": 11.14, "r²SCAN-D4": 11.18, "B2GP-PLYP-D3(BJ)": 11.31, "CCSD(T)": 11.38}, {"member": "e⁻ + Se(NEtMe)(OH) → Se(NEtMe)⁺ + OH + 2 e⁻", "ωB97M-V": 10.2, "PBE0-D3(BJ)": 10.13, "r²SCAN-D4": 10.07, "B2GP-PLYP-D3(BJ)": 10.03, "CCSD(T)": 10.11}], "agreement": {"margin": 0.05, "all methods": {"on_each_member's_sign": {"agree": 2, "disagree": 0}, "on_each_pair's_order": {"agree": 1, "disagree": 0}}, "PBE0-D3(BJ) against ωB97M-V": {"on_each_member's_sign": {"agree": 2, "disagree": 0}, "on_each_pair's_order": {"agree": 1, "disagree": 0}, "mean_difference": -0.105, "mean_absolute_difference_as_percent_of_the_mean_size": 1.0, "mean_absolute_difference_in_changes_between_members_as_percent_of_their_mean_size": 6.5}, "r²SCAN-D4 against ωB97M-V": {"on_each_member's_sign": {"agree": 2, "disagree": 0}, "on_each_pair's_order": {"agree": 1, "disagree": 0}, "mean_difference": -0.115, "mean_absolute_difference_as_percent_of_the_mean_size": 1.1, "mean_absolute_difference_in_changes_between_members_as_percent_of_their_mean_size": 2.8}, "B2GP-PLYP-D3(BJ) against ωB97M-V": {"on_each_member's_sign": {"agree": 2, "disagree": 0}, "on_each_pair's_order": {"agree": 1, "disagree": 0}, "mean_difference": -0.07, "mean_absolute_difference_as_percent_of_the_mean_size": 0.9, "mean_absolute_difference_in_changes_between_members_as_percent_of_their_mean_size": 18.5}, "CCSD(T) against ωB97M-V": {"on_each_member's_sign": {"agree": 2, "disagree": 0}, "on_each_pair's_order": {"agree": 1, "disagree": 0}, "mean_difference": 0.005, "mean_absolute_difference_as_percent_of_the_mean_size": 0.9, "mean_absolute_difference_in_changes_between_members_as_percent_of_their_mean_size": 17.6}}}, {"quantity": "the threshold at 0 K of dissociative attachment, with the electron on what remains, in eV", "methods_and_checks": ["A threshold is the least energy that an electron has to bring for the parts at rest, with no barrier or resonance calculated, and a negative one means that the step gives out energy. Single points in PySCF, in a triple-zeta basis with diffuse functions (quadruple zeta for CCSD(T)), on ωB97X-D3(BJ) structures, with a shared spin–orbit shift and, unless the value is vertical, zero-point energy. A member may never have been made. Each ion has the lowest form that any start reached. Other isomers weren't searched for, and may lie lower. Thresholds of attachment aren't checked against measurements."], "members": [{"member": "e⁻ + Mg(NEtMe)(OH) → Mg(NEtMe)⁻ + OH", "ωB97M-V": 3.58, "PBE0-D3(BJ)": 3.37, "r²SCAN-D4": 3.5, "B2GP-PLYP-D3(BJ)": 3.64, "CCSD(T)": 3.61}, {"member": "e⁻ + Se(NEtMe)(OH) → Se(NEtMe)⁻ + OH", "ωB97M-V": 1.13, "PBE0-D3(BJ)": 1.13, "r²SCAN-D4": 1.09, "B2GP-PLYP-D3(BJ)": 1.12, "CCSD(T)": 1.1}], "agreement": {"margin": 0.05, "all methods": {"on_each_member's_sign": {"agree": 2, "disagree": 0}, "on_each_pair's_order": {"agree": 1, "disagree": 0}}, "PBE0-D3(BJ) against ωB97M-V": {"on_each_member's_sign": {"agree": 2, "disagree": 0}, "on_each_pair's_order": {"agree": 1, "disagree": 0}, "mean_difference": -0.105, "mean_absolute_difference_as_percent_of_the_mean_size": 4.5, "mean_absolute_difference_in_changes_between_members_as_percent_of_their_mean_size": 8.6}, "r²SCAN-D4 against ωB97M-V": {"on_each_member's_sign": {"agree": 2, "disagree": 0}, "on_each_pair's_order": {"agree": 1, "disagree": 0}, "mean_difference": -0.06, "mean_absolute_difference_as_percent_of_the_mean_size": 2.5, "mean_absolute_difference_in_changes_between_members_as_percent_of_their_mean_size": 1.6}, "B2GP-PLYP-D3(BJ) against ωB97M-V": {"on_each_member's_sign": {"agree": 2, "disagree": 0}, "on_each_pair's_order": {"agree": 1, "disagree": 0}, "mean_difference": 0.025, "mean_absolute_difference_as_percent_of_the_mean_size": 1.5, "mean_absolute_difference_in_changes_between_members_as_percent_of_their_mean_size": 2.9}, "CCSD(T) against ωB97M-V": {"on_each_member's_sign": {"agree": 2, "disagree": 0}, "on_each_pair's_order": {"agree": 1, "disagree": 0}, "mean_difference": 0.0, "mean_absolute_difference_as_percent_of_the_mean_size": 1.3, "mean_absolute_difference_in_changes_between_members_as_percent_of_their_mean_size": 2.4}}}]}